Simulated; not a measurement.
{"formula": "MoFeNi6", "space_group": "P4/mmm", "property": "relaxed structure and formation energy", "method": {"name": "r²SCAN", "program": "dft", "known_error": "On magnetic metals in our tests, it missed measured formation enthalpies by 0.08 eV per atom and volumes by 2% on average. Its competing phases and elements may have used any of our builds. Put on one zero, their energies agreed within 0.13 meV per atom in nine of ten, but about one magnetic run in fifty ended in another state."}, "notes": ["A learned potential took the relaxation's first steps, and DFT finished it. No distortion of lower symmetry was looked for, except any that an order of spins or orbitals brings, so the crystal may be unstable against one.", "The hull is built from a list of measured and predicted phases of these elements, in the same method. Most of those were relaxed by a learned potential and then loosely by DFT, which in a few left the potential's cell as it was.", "In our tests the cohesive energies of 22 transition metals missed by 0.4 eV per atom on average, and a compound carries its elements' errors in proportion.", "The states at the Fermi level are averaged over about 0.1 eV.", "A label such as Ni1 counts that element's sites, in the structure's order.", "The formation energy is relative to bcc Mo, ferromagnetic bcc Fe and ferromagnetic fcc Ni.", "Our list of phases has no other structure of this formula, so none was compared.", "r²SCAN puts the magnetic metals Cr, Fe and Co too low in energy beside many of their compounds, so one that has been made can seem unstable, most of all where that element is among its competing phases. In our tests, the formation energies of CoSb, Co₂P, Zr₂Co, HfCo₂, FeGe, FeSi and Cr₃Si lay about 0.1 to 0.2 eV per atom above measured ones, but those of Pt's alloys with Cr or Fe (CrPt₃, FePt, FePt₃ and Fe₃Pt) lay about as far below.", "r²SCAN can give a metal moments that are too large, or that the real one lacks, and can choose the wrong order."], "values": {"formation_energy_eV_per_atom": -0.018, "energy_above_hull_meV_per_atom": 74, "cohesive_energy_eV_per_atom": 4.79, "band_gap_eV": 0.0, "states_at_fermi_level_per_eV_per_atom": 0.73, "unenhanced_sommerfeld_coefficient_mJ_per_K2_per_mol_of_atoms": 1.72, "density_g_per_cm3": 9.3, "volume_Å3_per_atom": 11.25, "magnetic_order": "ferromagnetic", "kind_of_order_is_decided_in_this_method": true, "net_moment_μB_per_formula_unit": 5.97, "dimensions_of_bonding": 3, "is_polar": false, "nearest_neighbours_Å": {"Fe–Ni": 2.5, "Ni–Ni": 2.5, "Mo–Ni": 2.51}, "neighbours": {"Mo": "12 Ni (4 at 2.51 and 8 at 2.53 Å) [cuboctahedron]", "Fe": "12 Ni (8 at 2.50 and 4 at 2.51 Å) [cuboctahedron]", "Ni1": "4 Mo at 2.51 Å and 8 Ni at 2.53 Å [cuboctahedron]", "Ni2": "8 Ni at 2.50 Å and 4 Fe at 2.51 Å [cuboctahedron]", "Ni3": "2 Fe at 2.50 Å, 8 Ni (2 at 2.50, 4 at 2.51 and 2 at 2.53 Å) and 2 Mo at 2.53 Å [cuboctahedron]"}, "shortest_distances_of_other_pairs_Å": {"Mo–Mo": 3.55, "Fe–Fe": 3.55, "Mo–Fe": 3.56}, "lowest_mixture_of_other_formulas": [{"formula": "FeNi3", "space_group": "Pm-3m", "share_of_atoms": 0.5, "formation_energy_eV_per_atom": -0.13, "structure_is_from": "the Materials Project"}, {"formula": "MoNi3", "space_group": "Pmmn", "share_of_atoms": 0.5, "formation_energy_eV_per_atom": -0.054, "structure_is_from": "the Materials Project"}], "energy_above_that_mixture_meV_per_atom": 74}, "structure": {"cell": {"a": 3.555, "c": 7.121}, "sites": [["Mo", "1a", 0, 0, 0], ["Fe", "1b", 0, 0, 0.5], ["Ni", "1c", 0.5, 0.5, 0], ["Ni", "1d", 0.5, 0.5, 0.5], ["Ni", "4i", 0, 0.5, 0.2537]], "relaxed_in": "r²SCAN", "before_relaxation": {"source": "a calculated one from the Alexandria database", "space_group": "P4/mmm", "cell": {"a": 3.594, "c": 7.176}, "sites": [["Mo", "1a", 0, 0, 0], ["Fe", "1b", 0, 0, 0.5], ["Ni", "1c", 0.5, 0.5, 0], ["Ni", "1d", 0.5, 0.5, 0.5], ["Ni", "4i", 0, 0.5, 0.2532]]}}, "run_times": {"relaxation_and_ground_state": ["The learned potential PET-OMat, first guess at the structure, which DFT may not use (8 atoms): 14 s on 4 vCPUs (AMD EPYC).", "r²SCAN single point, 11 runs: from 9 s (8 atoms, 384 k-points, light settings) to 50 s (16 atoms, 196 k-points, spin-polarised, light settings) on 4 vCPUs (Intel Xeon), summing to 4.8 min.", "r²SCAN single point, 5 runs (spin-polarised): from 9 s (16 atoms, 192 k-points, light settings) to 63 s (32 atoms, 242 k-points) on 16 vCPUs (AMD EPYC), summing to 1.9 min.", "r²SCAN relaxation, 3 runs (spin-polarised): from 10 s (8 atoms, 432 k-points, 5 steps) to 62 s (32 atoms, 128 k-points, 4 steps) on 16 vCPUs, summing to 95 s.", "r²SCAN single point with band energies (8 atoms, 968 k-points, bands at 234 k-points, spin-polarised): 14 s on 16 vCPUs (AMD EPYC).", "Together these used 80 vCPU-minutes."]}}